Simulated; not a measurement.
{"material": "amorphous SiO₂/largely crystalline HfO₂ with an oxide layer of 50% Al and 50% La", "family": "dipole layers between amorphous silica and largely crystalline hafnia", "design": {"dopant": "Al", "codopant": "La", "share": 50}, "added_cations_1e14_per_cm2": {"Al": 3.63, "La": 3.63}, "method": "Learned potentials made this structure. NEP89 quenched the two films, and PET-MAD relaxed them, and then, with every mass set to 25 u, melted the middle of the stack at 5000 K, held it at 3200 K for 4.5 ps, cooled it to 1400 K in 9 ps and then to 100 K, and relaxed it. r²SCAN at 500 eV (PAW, Γ point, dipole correction) then relaxed it for up to 12 steps, towards 0.12 eV/Å. Atoms tagged 0 stayed where the potentials put them, and those tagged 2 moved as one body. The undoped stacks' and crystalline oxides' values were calculated beforehand in the DFT code, with the same PAW files. A threshold shift is the vacuum step of a blank, which is the same stack with a layer of HfO₂, less this stack's.", "check_against_measurements": "This method missed its check: for six elements, differences between mean shifts were 0.32 V off, where 0.25 was allowed and predicting no change gives 0.44. That supports a large change's direction, and not its size. The other quantities are unchecked. Measured with Al alone, in other stacks: +40 mV for each 10¹⁴/cm² (Suarez-Segovia et al., IEEE Electron Device Letters), and +0.12 V for 0.56 nm of its oxide (Zheng et al., IEEE Transactions on Electron Devices, 2022).", "limits": "There is no silicon channel, gate metal or fixed charge, and the layer was put at the interface by hand. The potentials have no explicit long-range electrostatics. PET-MAD's energies favour large dipoles more than r²SCAN's do, so it probably exaggerates differences between layers. The slab's free faces can set its gap. The melt's height is fixed by an assumed volume for each oxide, which the added thickness mostly repeats.", "note": "This is one small glass. Its step scatters from glass to glass by 0.6 to 1.2 V, depending on the layer, so only the mean of many is a prediction. A state's shares are as the DFT code divides it among the atoms, and another division would give other shares.", "zero_of_the_shifts": "The blank only adds HfO₂ to HfO₂, which should shift nothing, yet its vacuum step lies 0.26 ± 0.05 V from that of the stack with no layer, for an unknown cause. So the zero of these shifts is unsure by about that much, and those from the blank were mostly more negative than the measured ones.", "threshold_shift_of_all_cells_V": {"mean": -0.405, "standard_error": 0.08, "cells": 128, "mean_from_the_stack_with_no_layer": -0.14}, "r2SCAN": {"vacuum_step_hafnia_less_silica_eV": -1.701, "slab_gap_eV": 4.129, "highest_filled_state_shares": {"O": 0.95, "Si": 0.03, "Hf": 0.0, "La": 0.02, "Al": 0.0}, "lowest_empty_state_shares": {"O": 0.42, "Si": 0.0, "Hf": 0.58, "La": 0.0, "Al": 0.0}, "threshold_shift_V": 0.108, "largest_force_left_eV_per_angstrom": 0.119, "dopants": {"Al": {"effective_coordination_number": 3.96, "oxygen_bond_angstrom": 1.782, "share_of_its_oxygens_on_Si": 0.36, "share_of_its_oxygens_on_Hf": 0.5}, "La": {"effective_coordination_number": 5.62, "oxygen_bond_angstrom": 2.452, "share_of_its_oxygens_on_Si": 0.3, "share_of_its_oxygens_on_Hf": 0.7}}, "Si_O_Si_bridges": 43, "oxygens_on_one_Si": 10, "O_O_bonds": 0}, "structure_from_the_learned_potentials": {"cell_angstrom": [10.5, 10.5, 29.0], "elements": "O O O Si O O Si O O Si Si Si O O Si Si O Si O Si O Si Si Si O O Si O Si O O O Si Si O O Si O O Si O O Si O O O O O O O O O O Si O Si Si O O Si O O O O O O O O Si O O O O O O O Hf Hf Hf Hf Hf Hf O Hf O Hf O O O O Hf O Hf O O O Hf O O Hf O O O O O O Hf Hf O O O O Hf Hf O O O O O O O O O O Hf O O O O O Hf Hf Hf Hf O Hf O Hf O O O O O Hf O La O O O O Al O O Al Al O La O O Al O La La O", "tags": "10010000100000111011110111110010001010000100001011110011000110000111010121122221211111121222112222112211111121212121211121222121221122221212122111111111111111111111", "positions_angstrom": [[1.789, 0.582, 13.726], [1.394, 6.51, 7.412], [8.62, 4.161, 5.155], [1.046, 4.303, 12.002], [8.257, 10.079, 8.694], [5.277, 7.773, 5.627], [3.845, 8.242, 6.194], [9.301, 0.424, 6.593], [4.778, 8.541, 10.035], [4.896, 7.31, 8.905], [1.675, 0.043, 8.78], [8.517, 4.153, 8.283], [9.757, 8.275, 7.326], [2.667, 0.768, 7.743], [8.239, 10.423, 10.304], [5.955, 1.862, 10.856], [5.848, 2.769, 12.197], [6.628, 7.547, 6.48], [4.304, 5.97, 9.593], [3.109, 10.122, 13.815], [4.458, 1.808, 10.128], [3.429, 8.986, 10.917], [4.367, 3.67, 6.198], [0.283, 0.627, 14.334], [8.577, 8.938, 10.882], [1.228, 2.714, 11.894], [8.594, 5.134, 11.211], [0.994, 5.216, 13.296], [2.022, 5.938, 6.03], [6.277, 7.185, 8.047], [9.186, 6.553, 11.713], [3.202, 4.806, 6.063], [3.911, 0.792, 6.733], [8.727, 9.536, 7.244], [6.539, 2.703, 9.536], [3.847, 7.892, 7.798], [9.826, 7.898, 10.971], [3.892, 2.138, 5.775], [4.679, 3.568, 7.787], [0.535, 7.675, 8.133], [0.061, 2.708, 6.324], [9.748, 4.014, 11.626], [7.195, 4.681, 5.825], [7.486, 8.92, 6.413], [1.434, 8.998, 8.376], [0.747, 5.16, 5.313], [0.416, 8.463, 11.97], [3.81, 9.864, 5.952], [10.425, 7.27, 9.584], [9.286, 1.042, 10.788], [4.331, 0.386, 14.577], [5.916, 4.657, 14.098], [7.202, 4.192, 7.363], [10.064, 4.243, 5.974], [7.155, 4.964, 11.886], [3.404, 5.902, 10.973], [5.148, 2.332, 8.715], [7.341, 6.294, 5.764], [0.371, 0.977, 8.579], [5.782, 4.387, 12.51], [2.476, 10.141, 10.187], [2.702, 7.331, 5.44], [9.688, 4.899, 7.426], [8.979, 2.593, 8.399], [5.714, 4.137, 5.347], [2.043, 5.012, 10.894], [4.441, 5.154, 12.01], [8.377, 4.992, 9.633], [9.943, 1.676, 7.448], [6.301, 10.27, 16.604], [5.21, 1.019, 7.729], [3.699, 9.668, 12.368], [9.962, 0.787, 23.845], [1.618, 9.266, 17.964], [10.078, 4.18, 20.208], [1.213, 3.18, 21.829], [2.965, 4.597, 22.311], [1.213, 1.935, 23.417], [8.218, 7.179, 23.42], [3.065, 7.815, 16.404], [6.465, 4.598, 22.31], [8.161, 3.904, 19.579], [4.473, 3.677, 18.22], [8.603, 7.713, 19.781], [0.178, 1.336, 15.828], [2.661, 0.542, 18.494], [7.954, 8.815, 18.316], [8.224, 8.429, 21.838], [7.047, 2.083, 19.446], [1.214, 5.708, 22.03], [9.965, 9.843, 22.323], [1.216, 8.429, 21.837], [1.359, 3.173, 19.656], [10.409, 7.16, 18.929], [9.968, 8.476, 23.8], [2.964, 8.478, 23.793], [8.214, 1.932, 23.415], [2.962, 3.23, 23.785], [3.718, 5.969, 17.269], [4.343, 5.584, 19.128], [9.963, 3.228, 23.791], [4.713, 0.459, 22.026], [3.089, 7.174, 19.689], [8.247, 5.862, 19.001], [6.349, 9.703, 20.177], [3.146, 1.654, 16.856], [4.66, 8.626, 19.652], [5.088, 1.272, 16.123], [4.716, 5.712, 22.022], [8.78, 4.148, 15.347], [6.462, 3.229, 23.781], [2.967, 4.516, 20.236], [2.962, 9.846, 22.319], [6.984, 0.244, 18.49], [2.969, 6.035, 23.839], [6.158, 4.427, 20.151], [8.216, 0.456, 22.031], [1.58, 3.99, 17.801], [8.622, 0.758, 17.478], [2.93, 9.74, 20.186], [2.964, 0.789, 23.842], [6.334, 5.344, 16.477], [1.212, 0.457, 22.032], [4.711, 3.185, 21.827], [6.464, 9.846, 22.319], [4.993, 0.946, 18.442], [6.466, 6.035, 23.838], [10.006, 9.266, 20.217], [8.22, 3.18, 21.829], [8.216, 5.708, 22.027], [8.959, 2.296, 16.236], [5.025, 2.59, 19.779], [4.712, 1.935, 23.411], [4.717, 7.182, 23.417], [9.965, 6.033, 23.843], [9.966, 4.595, 22.315], [6.798, 2.449, 15.834], [1.216, 7.18, 23.421], [0.931, 1.412, 18.82], [6.467, 8.477, 23.791], [4.184, 8.946, 17.713], [4.715, 8.434, 21.835], [6.462, 0.789, 23.839], [1.334, 8.291, 19.743], [8.902, 7.39, 16.047], [10.001, 9.424, 16.938], [3.89, 3.844, 15.569], [2.581, 8.852, 14.708], [5.751, 7.06, 19.15], [1.244, 7.022, 16.208], [10.079, 2.109, 11.871], [9.028, 3.412, 17.857], [6.78, 0.465, 10.906], [4.698, 5.379, 15.696], [3.07, 3.46, 17.026], [2.924, 7.434, 11.298], [10.066, 5.575, 17.104], [10.223, 9.632, 14.646], [4.613, 7.11, 15.274], [7.036, 4.182, 15.377], [9.747, 1.539, 13.488], [0.418, 7.383, 13.93], [6.663, 7.676, 16.57], [3.09, 1.951, 19.919]]}, "structure_after_r2SCAN": {"cell_angstrom": [10.5, 10.5, 29.0], "elements": "O O O Si O O Si O O Si Si Si O O Si Si O Si O Si O Si Si Si O O Si O Si O O O Si Si O O Si O O Si O O Si O O O O O O O O O O Si O Si Si O O Si O O O O O O O O Si O O O O O O O Hf Hf Hf Hf Hf Hf O Hf O Hf O O O O Hf O Hf O O O Hf O O Hf O O O O O O Hf Hf O O O O Hf Hf O O O O O O O O O O Hf O O O O O Hf Hf Hf Hf O Hf O Hf O O O O O Hf O La O O O O Al O O Al Al O La O O Al O La La O", "tags": "10010000100000111011110111110010001010000100001011110011000110000111010121122221211111121222112222112211111121212121211121222121221122221212122111111111111111111111", "positions_angstrom": [[1.94, 0.357, 13.772], [1.394, 6.51, 7.412], [8.62, 4.161, 5.155], [1.176, 4.107, 11.922], [8.257, 10.079, 8.694], [5.277, 7.773, 5.627], [3.845, 8.242, 6.194], [9.301, 0.424, 6.593], [4.777, 8.51, 10.036], [4.896, 7.31, 8.905], [1.675, 0.043, 8.78], [8.517, 4.153, 8.283], [9.757, 8.275, 7.326], [2.667, 0.768, 7.743], [8.243, 10.334, 10.308], [5.964, 1.774, 10.818], [5.899, 2.64, 12.181], [6.628, 7.547, 6.48], [4.369, 5.931, 9.565], [3.244, 9.884, 13.84], [4.456, 1.781, 10.116], [3.41, 8.895, 10.897], [4.367, 3.67, 6.198], [0.425, 0.372, 14.342], [8.573, 8.829, 10.855], [1.328, 2.519, 11.804], [8.698, 5.01, 11.237], [1.17, 4.975, 13.247], [2.022, 5.938, 6.03], [6.277, 7.185, 8.047], [9.29, 6.44, 11.726], [3.202, 4.806, 6.063], [3.911, 0.792, 6.733], [8.727, 9.536, 7.244], [6.553, 2.647, 9.526], [3.847, 7.892, 7.798], [9.847, 7.821, 10.964], [3.892, 2.138, 5.775], [4.679, 3.568, 7.787], [0.535, 7.675, 8.133], [0.061, 2.708, 6.324], [9.87, 3.88, 11.584], [7.195, 4.681, 5.825], [7.486, 8.92, 6.413], [1.434, 8.998, 8.376], [0.747, 5.16, 5.313], [0.454, 8.41, 11.929], [3.81, 9.864, 5.952], [10.442, 7.221, 9.569], [9.302, 0.928, 10.808], [4.512, 0.103, 14.548], [5.977, 4.395, 14.126], [7.202, 4.192, 7.363], [10.064, 4.243, 5.974], [7.299, 4.798, 11.988], [3.498, 5.792, 10.948], [5.148, 2.332, 8.715], [7.341, 6.294, 5.764], [0.371, 0.977, 8.579], [5.87, 4.244, 12.519], [2.482, 10.088, 10.191], [2.702, 7.331, 5.44], [9.688, 4.899, 7.426], [8.979, 2.593, 8.399], [5.714, 4.137, 5.347], [2.178, 4.841, 10.833], [4.573, 5.066, 11.98], [8.393, 4.945, 9.666], [9.943, 1.676, 7.448], [6.446, 9.842, 16.586], [5.21, 1.019, 7.729], [3.749, 9.498, 12.355], [10.138, 0.246, 23.85], [1.791, 8.784, 17.946], [10.246, 3.664, 20.218], [1.389, 2.639, 21.834], [3.141, 4.057, 22.316], [1.389, 1.394, 23.422], [8.395, 6.639, 23.425], [3.183, 7.45, 16.399], [6.641, 4.058, 22.315], [8.334, 3.454, 19.567], [4.602, 3.203, 18.166], [8.771, 7.262, 19.757], [0.318, 1.049, 15.84], [2.851, 0.061, 18.492], [8.127, 8.389, 18.302], [8.4, 7.888, 21.843], [7.212, 1.631, 19.433], [1.39, 5.167, 22.035], [10.142, 9.303, 22.328], [1.392, 7.888, 21.842], [1.522, 2.672, 19.646], [10.571, 6.739, 18.86], [10.145, 7.935, 23.805], [3.14, 7.937, 23.798], [8.39, 1.392, 23.42], [3.138, 2.689, 23.79], [3.799, 5.576, 17.253], [4.477, 5.109, 19.07], [10.139, 2.688, 23.796], [4.89, -0.082, 22.031], [3.24, 6.675, 19.712], [8.426, 5.419, 19.023], [6.518, 9.205, 20.173], [3.291, 1.188, 16.852], [4.823, 8.123, 19.666], [5.258, 0.872, 16.146], [4.892, 5.171, 22.027], [8.861, 3.78, 15.336], [6.638, 2.688, 23.786], [3.176, 3.987, 20.233], [3.138, 9.305, 22.324], [7.139, -0.2, 18.486], [3.145, 5.494, 23.844], [6.312, 3.946, 20.139], [8.392, -0.085, 22.036], [1.729, 3.529, 17.816], [8.738, 0.345, 17.425], [3.09, 9.242, 20.191], [3.14, 0.248, 23.846], [6.406, 4.917, 16.516], [1.388, -0.084, 22.037], [4.888, 2.645, 21.832], [6.64, 9.306, 22.324], [5.162, 0.512, 18.433], [6.642, 5.495, 23.843], [10.186, 8.781, 20.231], [8.396, 2.639, 21.834], [8.393, 5.168, 22.032], [9.062, 1.914, 16.221], [5.17, 2.15, 19.759], [4.889, 1.394, 23.416], [4.893, 6.641, 23.422], [10.141, 5.493, 23.848], [10.142, 4.054, 22.32], [6.912, 2.068, 15.798], [1.392, 6.64, 23.426], [1.105, 0.914, 18.81], [6.643, 7.937, 23.796], [4.336, 8.538, 17.748], [4.891, 7.893, 21.84], [6.638, 0.248, 23.844], [1.508, 7.806, 19.734], [9.037, 7.004, 16.026], [10.156, 9.007, 16.924], [3.968, 3.458, 15.542], [2.762, 8.591, 14.727], [5.889, 6.574, 19.101], [1.368, 6.682, 16.112], [10.179, 1.936, 11.873], [9.183, 3.009, 17.841], [6.778, 0.375, 10.881], [4.78, 4.99, 15.694], [3.18, 2.985, 16.985], [2.949, 7.307, 11.275], [10.223, 5.175, 17.026], [10.377, 9.365, 14.627], [4.713, 6.727, 15.272], [7.119, 3.81, 15.367], [9.911, 1.3, 13.483], [0.64, 7.169, 13.807], [6.805, 7.265, 16.535], [3.258, 1.456, 19.917]]}, "run_times": ["melt and quench of 2 cells with the learned potential PET-MAD, 64 runs (164 atoms): 2,289 to 4,539 s each on 4 vCPUs (AMD EPYC, Intel Xeon).", "r²SCAN relaxation, 128 runs (164 atoms): 127 to 995 s each on 16 vCPUs (AMD EPYC, Intel Xeon).", "HSE06 single point, 4 runs (164 atoms): 463 to 758 s each on 16 vCPUs (AMD EPYC)."]}